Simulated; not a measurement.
{"fragment": "C", "formula": "C", "covered_by": "Si*, 21 in the cell, or 13.7 a nm²", "face": "NbSi₂(10-12)", "about": "Part of a network of reactions for the thermal atomic layer deposition of NbSi2 on itself. The slab was cut from the crystal at rev-vdW-DF2's lattice (a = 4.810, c = 6.607 Å), and is 7.6 Å thick, with its lowest 52% of atoms held and Si outermost. In rev-vdW-DF2 it had the lowest surface energy, by only 1 to 3%, of 24 endings of 6 low-index faces that aren't polar, each in its smallest cell, at chemical potentials midway between those of the film's equilibria with its two neighbouring solids. In rev-vdW-DF2's tests of this slab with Cl, CO and an adatom, a finer k-mesh than the energies' moved an energy of adsorption by up to 0.006 eV (0.5%), a wider cell (where the site was the same) by 0.01 eV (1.0%), and more held layers by 0.03 eV (2.5%), where the percentages are of those energies' mean size.", "method": "Plane-wave PAW DFT in our DFT code. rev-vdW-DF2 made the structures and vibrations, from starts that learned potentials proposed, and r²SCAN+rVV10, optB88-vdW and RPBE are single points on those structures. optB88-vdW is close kin to rev-vdW-DF2, so their agreement shows little. RPBE has no dispersion, so it binds large fragments too weakly, to the slab and to each other. A star marks what is adsorbed. Energies are electronic, with no zero-point energy unless they say so. PET-MAD ran with D3 dispersion. The slab is Nb27Si60, with its lowest 45 atoms held, in a cell of 1.53 nm² by 22.5 Å, with a dipole correction. Its k-mesh is 2×2 shifted for structures and 3×3 shifted for energies, which are extrapolated from a Gaussian smearing of 0.2 eV. Each energy had a search for lower electronic states. rev-vdW-DF2's also tested for a magnet, and the other methods have spin only where it found one. In a bond or a structure the slab's atoms are marked (s) and the layer's (l), and z is from the slab's highest atom under the layer alone. Atoms count as bonded within 1.22 times the sum of their covalent radii plus 0.1 Å, and hollows of different stacking aren't told apart. Wavenumbers are with the slab held still, so by the reduced mass the stretch of a bond to one of its atoms is too low, by up to about half where that atom is much the lighter. The layer is held still too, so the stretch of a heavy atom's bond to one of its light atoms can be several times too low. The layer serves as the surface. Its atoms stay near their places in the lowest arrangement found in which all touch the slab, and none of the slab's moves by over about 1.8 Å. Each energy is taken against that layer alone. Whatever the equation names is added to the whole layer. Whether such a layer would form, or last at a process's temperature, isn't tested here.", "the_layer_alone_in_rev-vdW-DF2": {"copies_by_their_bonds": {"Si to 1 Nb and 1 Si": 9, "Si to 1 Si": 4, "Si to 2 Nb and 2 Si": 2, "Si to 1 Nb and 3 Si": 2, "Si to 1 Nb and 2 Si": 2, "Si to 2 Nb and 1 Si": 1, "Si to 2 Si": 1}, "contacts_of_bonding_length_between_copies": {"Si–Si": 29}}, "known_errors": ["Against 9 binding energies of H, O and small molecules on Ru, Rh and Ir, derived from measurements, the mean absolute error was 0.33 eV (29% of the mean size) in rev-vdW-DF2, 0.49 (43%) in r²SCAN+rVV10, 0.33 (29%) in optB88-vdW and 0.29 (25%) in RPBE. In rev-vdW-DF2, all of them were too strong. RPBE's error is mostly that of NH₃ and two alkanes, which it binds too weakly or not at all. In rev-vdW-DF2, 7 differences between them of over 0.2 eV (0.61 on average) were 25% off, and 100% had the right sign. So rev-vdW-DF2 missed our pass mark (0.2 eV and 25%, with differences under 50% off and 85% right in sign). Trends between faces are barely tested. No measured case had a halogen, a precursor or a large ligand, or was on Mo or a compound.", "That check is of clean faces. Among spectators only two values were checked, water's binding among O on Ru and CO's barrier to burning among O on Rh (with 0.44 of a layer, against the measured 0.5), and the mean absolute error was 0.18 eV (20% of the mean size) in rev-vdW-DF2, 0.33 (37%) in r²SCAN+rVV10, 0.18 (21%) in optB88-vdW and 0.27 (30%) in RPBE. These are too few for a pass.", "A lower arrangement may exist. A fragment that is no step's reactant has seldom had such a start.", "Of 161 random states and tops on covered faces, a search twice as long from another seed found one lower by over 0.1 eV for 29 (18%), by 1.12 eV at most, and only a higher one for 25. It found one for 1 of the 2 that had none.", "In 14 random cases with no spin in the narrower cells, VASP's r²SCAN+rVV10 gave the saddles' heights over their two ends within 0.008 eV of this program's on average (1.0% of their mean size), and 0.04 eV at worst."], "search": "The learned potential PET-MAD relaxed 32 starts. Another learned potential relaxed the lowest again, with more starts. DFT relaxed 5 of the proposed structures.", "reaction": "CH4(g) → C* + 2 H2(g)", "its_energy_eV": {"covered": {"rev-vdW-DF2": 1.63, "r²SCAN+rVV10": 1.61, "optB88-vdW": 1.58, "RPBE": 2.07, "range": "0.49 eV, 28% of their mean size (0.05 eV without RPBE)", "signs": "agree"}, "clean": {"rev-vdW-DF2": 1.77, "r²SCAN+rVV10": 2.01, "optB88-vdW": 1.73, "RPBE": 2.16}}, "rise_from_the_clean_face_eV": {"rev-vdW-DF2": -0.14, "r²SCAN+rVV10": -0.41, "optB88-vdW": -0.15, "RPBE": -0.09, "range": "0.32 eV, 162% of their mean size (0.27 eV without RPBE)", "signs": "agree"}, "in_rev-vdW-DF2": {"bonded": "C to 4 Si", "bonded_on_the_clean_face": "C to 3 Nb and 3 Si", "bonds_to_the_slab_Å": {"C1–Si(l)": [1.86, 1.88, 1.9], "C1–Si(s)": [1.98]}, "bader_charge_e": -2.62, "work_function_eV": {"the_layer_alone": 4.68, "with_it": 4.63}, "wavenumbers_cm-1": "462 599 738", "structure_Å": "C1 0.00 0.00 1.28; Si(s) 0.17 -0.01 -0.69; Si(l) 1.89 0.18 1.21; Si(l) -0.74 1.72 1.10; Si(l) -1.09 -1.47 0.97"}, "run_times": ["a search for a fragment's layers with the learned potential PET-MAD (120 atoms): 4,608 s on 16 vCPUs (AMD EPYC).", "anneals by molecular dynamics, and relaxations with a learned potential, and not DFT (108 atoms): 109 s on one shared H100.", "relaxations with a learned potential, and not DFT, 2 runs (108 to 109 atoms): 1 to 3 s each on one shared H100.", "rev-vdW-DF2 relaxation of a slab in our DFT code, 10 runs (108 to 109 atoms): 69 to 306 s each on 16 vCPUs (AMD EPYC, Intel Xeon).", "rev-vdW-DF2 single point on a slab in our DFT code, with a search for lower electronic states, 4 runs (108 to 109 atoms): 27 to 335 s each on 16 vCPUs (AMD EPYC, Intel Xeon).", "a search for a fragment's poses with the learned potential PET-MAD (109 atoms): 89 s on 16 vCPUs (AMD EPYC).", "r²SCAN+rVV10 single point on a slab in our DFT code, with a search for lower electronic states, 2 runs (108 to 109 atoms): 172 to 469 s each on 16 vCPUs (AMD EPYC, Intel Xeon).", "optB88-vdW single point on a slab in our DFT code, with a search for lower electronic states, 2 runs (108 to 109 atoms): 47 to 130 s each on 16 vCPUs (AMD EPYC, Intel Xeon).", "RPBE single point on a slab in our DFT code, with a search for lower electronic states, 2 runs (108 to 109 atoms): 30 to 47 s each on 16 vCPUs (AMD EPYC).", "rev-vdW-DF2 force constants of an adsorbate by finite differences in our DFT code (109 atoms): 103 s on 16 vCPUs (AMD EPYC)."]}